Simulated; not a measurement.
{"material": "amorphous AlN", "defect": "C in place of N", "method": "These results are calculated by density functional theory, in the hybrid HSE06 unless a key names another functional. The film is modelled by 6 periodic cells, with no surface, which were chosen from 12 for a low energy and a wide gap. First the learned potential PET-MAD-S 1.6 quenched them from the melt at about 100 K/ps, with springs to keep hot anions from pairing. r²SCAN then aged each by keeping whichever of over 100 local disturbances lowered it, and r²SCAN+rVV10 relaxed it to zero stress. Plain r²SCAN then relaxed its atoms once more. Each site is a random N atom of a cell. The film only relaxes about the defect, and isn't melted or annealed with it, so an impurity that was there during growth may be bonded otherwise. Our plane-wave PAW DFT code relaxed each charge at fixed volume and spin, first in r²SCAN (500 eV) from distorted starts and from the neighbouring charges' structures, and then in HSE06 (450 eV) from the best of those, at the k-point (¼, ¼, ¼), with Γ too for the band edges. Spin–orbit coupling and zero-point motion are left out. Charged cells have Kumagai and Oba's correction, and vertical levels that of Gake et al., both in our own code, with the film's dielectric constants from perturbation theory in r²SCAN, at Γ in one to three of its cells.", "known_error": "In our tests, mostly on vacancies, H and main-group guests in oxides and nitrides, a site's thermodynamic level in HSE06 moved by 0.05 eV in VASP at the same structures (root mean square), by 0.2 in a cell four times as large, and by 0.2 with 60% more starts, which moved a mean of six sites by 0.1. Most hardly moved, and a few by 1 eV or more. Those starts moved HSE06's vertical levels by 0.4 eV, and formation energies in both HSE06 and r²SCAN by 0.2, apart from two sites in Si₃N₄. Where we compared them, HSE06's gaps of such cells lay from about 1.5 eV under measured ones (SiO₂ and AlN) to about 1 over (Nb₂O₅), so whether a level near an edge is in a real film's gap isn't settled.", "check_against_measurements": "We found no measured level of an identified defect in an amorphous nitride. In HSE06, eleven vertical levels in amorphous oxides were 0.9 eV from measured absorption, photoemission and detrapping energies (root mean square), which misses our bar of 0.6, though an absorption also has the attraction that these leave out. The error in a change was 1.2 eV, against 2.1 for predicting none. HSE06's thermodynamic levels in two silicate glasses failed against redox potentials in melts: under 80% of pairs were in order, and changes were worse than predicting none. A melt compensates each charge and these cells don't, and the errors follow the defect's charge, by about 1 eV for each unit.", "definitions": "A level is the Fermi level at which two relaxed charges are equal in energy, whatever barrier lies between them. A vertical level keeps the atoms of its first charge, and has no attraction between electron and hole. Each method's edges are its own highest filled and lowest empty levels of the same cell with nothing added. They can be tail states, and they and the film's own traps can lie on the miscoordinated atoms that a fast quench leaves. U is the level at which a charge gains an electron less that at which it loses one. It is given only at sites where every carrier is on or beside the defect, so its mean needn't be the difference of the mean levels. A carrier counts as spread if under about half of it lies in a sphere of 15 atoms' volume. So small a cell can't hold a shallow, hydrogen-like state. A state with no unpaired electron is spin-restricted. Each method has its own state of each charge, which is the lowest that it found, except that one with a spread carrier has to be 0.7 eV lower to count, and one with a carrier trapped elsewhere 0.5 eV. Charges that weren't tried can be lower, as the film itself can trap further carriers. A bond is any contact within 0.45 Å of the covalent radii's sum that no third atom bridges at over 80°. Formation energies have the Fermi level at the method's own valence edge, and exchange atoms with graphite and N₂ molecules. They leave out what the glass itself gained, where undoing the defect shows a gain. An atom's spin or share is that in its Voronoi cell.", "charges_tried": ["+2", "+1", "0", "−1"], "site": "2 of 6", "place_angstrom": [2.29, 8.91, 6.43], "bonds_of_the_N_that_was_there_in_r2scan": "Al at 1.88, Al at 1.91, Al at 1.95, Al at 1.96 Å", "the_host_cells_atoms_by_number_of_bonds_in_r2scan": {"Al": {"4": 53, "5": 1}, "N": {"3": 3, "4": 47, "5": 4}}, "structure_before_relaxing_made_from_the_r2scan_host": {"lattice_angstrom": [[10.742, 0.172, 0.075], [0.171, 10.471, 0.019], [0.075, 0.019, 10.5]], "positions_angstrom": {"Al1": [9.69, 9.72, 7.01], "Al2": [7.96, 9.55, 8.85], "Al3": [1.44, 8.72, 1.85], "Al4": [10.16, 3.33, 4.6], "Al5": [1.28, 1.57, 2.38], "Al6": [2.78, 4.2, 3.59], "Al7": [6.83, 9.28, 5.99], "Al8": [10.4, 0.65, 5.07], "Al9": [3.72, 4.51, 6.25], "Al10": [6.94, 7.58, 0.32], "Al11": [4.84, 2.05, 5.24], "Al12": [8.0, 5.12, 9.97], "Al13": [9.15, 7.67, 5.15], "Al14": [3.3, 7.26, 6.69], "Al15": [6.4, 3.87, 7.47], "Al16": [8.23, 5.8, 2.76], "Al17": [6.17, 9.57, 2.76], "Al18": [10.28, 2.61, 10.4], "Al19": [5.05, 0.64, 0.09], "Al20": [1.23, 2.84, 7.43], "Al21": [0.98, 8.17, 5.29], "Al22": [10.29, 7.04, 7.98], "Al23": [7.89, 0.33, 0.85], "Al24": [9.66, 4.16, 7.92], "Al25": [7.35, 6.65, 7.87], "Al26": [6.03, 6.6, 5.17], "Al27": [0.75, 3.98, 2.06], "Al28": [9.0, 8.18, 1.91], "Al29": [2.38, 1.64, 5.2], "Al30": [8.74, 3.0, 1.98], "Al31": [2.7, 0.1, 10.37], "Al32": [10.61, 9.78, 9.91], "Al33": [7.98, 2.14, 9.49], "Al34": [5.94, 2.25, 2.35], "Al35": [1.61, 10.34, 7.5], "Al36": [5.25, 5.43, 2.08], "Al37": [3.67, 3.27, 0.72], "Al38": [10.5, 6.81, 0.25], "Al39": [5.08, 8.67, 8.66], "Al40": [6.81, 4.18, 4.36], "Al41": [0.39, 6.34, 3.15], "Al42": [6.09, 0.75, 7.74], "Al43": [3.8, 10.45, 2.84], "Al44": [4.26, 8.19, 0.99], "Al45": [1.86, 4.78, 9.13], "Al46": [0.87, 5.23, 5.67], "Al47": [8.82, 1.64, 6.78], "Al48": [7.56, 1.15, 4.05], "Al49": [3.49, 7.35, 3.75], "Al50": [4.03, 9.53, 5.79], "Al51": [2.53, 5.95, 1.22], "Al52": [3.65, 2.29, 8.17], "Al53": [4.74, 5.85, 9.6], "Al54": [2.29, 7.85, 9.4], "N55": [0.79, 4.61, 3.87], "N56": [3.53, 5.72, 2.81], "N57": [0.39, 3.41, 9.02], "N58": [9.34, 7.14, 3.39], "N59": [7.48, 7.48, 6.11], "N60": [5.32, 9.75, 7.14], "N61": [4.55, 7.74, 5.32], "N62": [1.57, 7.81, 3.53], "N63": [0.93, 6.51, 9.1], "N64": [2.83, 3.93, 7.79], "N65": [2.39, 3.09, 2.1], "N66": [3.68, 1.76, 9.99], "N67": [10.7, 3.88, 6.39], "N68": [8.13, 2.98, 7.82], "N69": [7.93, 10.48, 7.16], "N70": [1.64, 9.71, 9.27], "N71": [3.88, 7.24, 8.48], "N72": [10.51, 8.65, 0.97], "N73": [5.34, 3.69, 1.46], "N74": [2.52, 7.71, 0.72], "N75": [2.37, 1.4, 7.1], "N76": [3.26, 4.91, 10.36], "N77": [5.11, 0.66, 1.93], "N78": [10.51, 0.79, 7.04], "N79": [9.68, 8.77, 8.57], "N80": [5.3, 2.29, 7.2], "N81": [6.5, 5.85, 3.45], "N82": [7.02, 9.94, 4.32], "N83": [5.84, 4.86, 5.97], "N84": [10.11, 9.33, 5.25], "N85": [6.37, 5.2, 8.84], "N86": [0.86, 1.57, 4.19], "N87": [4.47, 8.69, 2.73], "N88": [8.46, 3.47, 0.13], "N89": [6.22, 2.47, 4.19], "N90": [2.58, 5.88, 5.79], "N91": [8.96, 5.8, 8.41], "N92": [6.87, 8.1, 9.02], "N93": [9.37, 0.86, 10.11], "N94": [3.4, 3.2, 4.99], "N95": [10.62, 6.93, 6.13], "N96": [10.56, 2.64, 1.69], "N97": [3.75, 0.51, 4.64], "N98": [8.46, 6.46, 0.81], "N99": [8.97, 1.82, 4.99], "N100": [5.36, 6.72, 0.66], "N101": [0.66, 5.66, 1.41], "N102": [6.74, 0.72, 9.64], "N103": [7.73, 1.5, 2.19], "N104": [7.48, 9.09, 1.38], "N105": [2.2, 10.48, 1.74], "N106": [8.65, 4.13, 3.47], "N107": [4.48, 9.54, 10.19], "C108": [2.29, 8.91, 6.43]}}, "gap_in_hse06_ev": 3.49, "gap_in_r2scan_ev": 2.74, "levels": [{"charges": "+2/+1", "above_valence_edge_in_hse06_ev": 0.44, "below_conduction_edge_in_hse06_ev": 3.05, "above_valence_edge_in_r2scan_ev": -0.04, "notes_on_hse06": ["Here a carrier lies mainly on the film's atoms beyond the defect's first neighbours at charge +2 and +1, in a trap that the film has anyway or that the defect made."]}, {"charges": "+1/0", "above_valence_edge_in_hse06_ev": 1.36, "below_conduction_edge_in_hse06_ev": 2.13, "above_valence_edge_in_r2scan_ev": 0.61, "notes_on_hse06": ["Here a carrier lies mainly on the film's atoms beyond the defect's first neighbours at charge +1, in a trap that the film has anyway or that the defect made."]}, {"charges": "0/−1", "above_valence_edge_in_hse06_ev": 1.25, "below_conduction_edge_in_hse06_ev": 2.24, "above_valence_edge_in_r2scan_ev": 0.76}, {"charges": "+1/−1", "above_valence_edge_in_hse06_ev": 1.3, "below_conduction_edge_in_hse06_ev": 2.19, "above_valence_edge_in_r2scan_ev": 0.69, "notes_on_hse06": ["Here a carrier lies mainly on the film's atoms beyond the defect's first neighbours at charge +1, in a trap that the film has anyway or that the defect made."]}], "vertical_levels": [{"from_charge": "0", "to_charge": "−1", "above_valence_edge_in_hse06_ev": 2.04, "below_conduction_edge_in_hse06_ev": 1.45}, {"from_charge": "−1", "to_charge": "0", "above_valence_edge_in_hse06_ev": 0.48, "below_conduction_edge_in_hse06_ev": 3.01}], "states_in_hse06": [{"charge": "+2", "unpaired_electrons": 1, "carriers": "some trapped elsewhere in the film", "lowest_of_the_charges_tried_at_fermi_levels": "below 0.44 eV", "formation_energy_in_r2scan_ev": 3.7, "correction_included_in_hse06_ev": 0.76, "bonds_of_the_added_C": "Al at 1.95, Al at 1.95, Al at 2.04, Al at 2.05 Å", "new_bonds_between_anions": ["N64–N90 at 1.60 Å"], "atoms_with_most_spin": [{"atom": "C108", "spin": 0.68}], "trapped_pairs": [{"what": "two holes, in a new bond", "mainly_on": [{"atom": "N64", "from_the_added_atom_angstrom": 4.7, "bonds": "N at 1.60, Al at 1.90, Al at 1.90, Al at 2.08 Å"}, {"atom": "N90", "from_the_added_atom_angstrom": 3.5, "bonds": "N at 1.60, Al at 1.89, Al at 1.90, Al at 1.92 Å"}]}], "other_minima": [{"uncorrected_energy_over_this_in_hse06_ev": 0.93, "unpaired_electrons": 3}], "unpaired_electrons_tried_in_either_method": [1, 3], "starts": {"HSE06": 3, "r²SCAN": 19}, "largest_force_ev_per_angstrom": 0.015, "relaxed_positions_of_atoms_that_moved_over_0.15_angstrom": {"Al9": [4.14, 4.33, 6.13], "Al11": [4.87, 1.9, 5.17], "Al14": [3.32, 7.08, 6.78], "Al20": [0.7, 2.39, 7.37], "Al46": [0.85, 5.08, 5.75], "Al50": [4.11, 9.4, 5.81], "Al52": [3.56, 2.42, 8.1], "N61": [4.44, 7.52, 5.32], "N64": [3.06, 4.39, 7.7], "N67": [10.56, 3.81, 6.37], "N90": [2.59, 5.35, 6.5]}}, {"charge": "+1", "unpaired_electrons": 0, "carriers": "some trapped elsewhere in the film", "lowest_of_the_charges_tried_at_fermi_levels": "above 0.44 eV and below 1.30 eV", "formation_energy_in_r2scan_ev": 3.66, "correction_included_in_hse06_ev": 0.29, "bonds_of_the_added_C": "Al at 1.89, Al at 1.90, Al at 1.97, Al at 1.97 Å", "new_bonds_between_anions": ["N64–N90 at 1.60 Å"], "trapped_pairs": [{"what": "two holes, in a new bond", "mainly_on": [{"atom": "N64", "from_the_added_atom_angstrom": 4.6, "bonds": "N at 1.60, Al at 1.90, Al at 1.90, Al at 2.06 Å"}, {"atom": "N90", "from_the_added_atom_angstrom": 3.5, "bonds": "N at 1.60, Al at 1.88, Al at 1.92, Al at 1.92 Å"}]}], "other_minima": [{"uncorrected_energy_over_this_in_hse06_ev": 0.83, "unpaired_electrons": 2}], "unpaired_electrons_tried_in_either_method": [0, 2], "starts": {"HSE06": 3, "r²SCAN": 16}, "largest_force_ev_per_angstrom": 0.012, "relaxed_positions_of_atoms_that_moved_over_0.15_angstrom": {"Al9": [4.13, 4.37, 6.14], "Al11": [4.88, 1.91, 5.18], "Al14": [3.26, 7.12, 6.82], "Al20": [0.71, 2.36, 7.38], "Al46": [0.84, 5.08, 5.76], "Al52": [3.56, 2.41, 8.1], "N61": [4.43, 7.49, 5.34], "N64": [3.06, 4.37, 7.71], "N67": [10.57, 3.8, 6.38], "N90": [2.58, 5.35, 6.54], "C108": [2.26, 8.8, 6.56]}}, {"charge": "0", "unpaired_electrons": 1, "carriers": "on or beside the defect", "formation_energy_in_r2scan_ev": 4.28, "bonds_of_the_added_C": "Al at 1.96, Al at 1.97, Al at 2.04, Al at 2.04 Å", "atoms_with_most_spin": [{"atom": "C108", "spin": 0.68}], "unpaired_electrons_tried_in_either_method": [1], "starts": {"HSE06": 1, "r²SCAN": 13}, "largest_force_ev_per_angstrom": 0.011}, {"charge": "−1", "unpaired_electrons": 0, "lowest_of_the_charges_tried_at_fermi_levels": "above 1.30 eV", "formation_energy_in_r2scan_ev": 5.04, "correction_included_in_hse06_ev": 0.19, "bonds_of_the_added_C": "Al at 1.91, Al at 1.92, Al at 1.96, Al at 1.98 Å", "unpaired_electrons_tried_in_either_method": [0], "starts": {"HSE06": 1, "r²SCAN": 8}, "largest_force_ev_per_angstrom": 0.008}]}